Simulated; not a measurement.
{"property": "core-level binding energies and their shifts (XPS)", "surface": "bare Ta(110)", "species": "N (nitrogen atom), adsorbed whole. It is bonded to 5 Ta of the surface.", "structure_from": "r²SCAN+rVV10 in our DFT code relaxed it, after a search with a learned potential. It's the lowest structure found in which the adsorbate stays whole, and its reactions, which may lead lower, weren't searched for. In that functional it lies at -8.27 eV from the clean slab and the free adsorbate.", "series": ["Core levels after adsorption of single atoms on bare Ta(110), changing the element", "Core levels after adsorption of NHx on bare Ta(110), changing the number of H", "Core levels after adsorption of N on the close-packed faces of bare metals, changing the metal"], "slab": "The slab was cut from the bulk crystal, with 4 atomic layers. The lowest 2 are held at the bulk's places. Here its cell has 64 Ta and N in all, on 1.23 nm², which makes 0.81 of the added species per nm².", "definition": "A binding energy is the energy that takes one electron out of that atom's core shell, with the other electrons relaxed and the nuclei held, as in the main line of an X-ray photoelectron spectrum (XPS). It counts from the Fermi level. For a shift from a gas, the clean face's work function is added. A shift is this line less the other, so that a positive one is a higher binding energy. Its initial-state part is the change in the depth of the shell's Kohn–Sham level without a hole, and its final-state part is the rest, which is negative where the hole is better screened. Satellites, multiplets and vibrations are left out.", "method": "Plane-wave PAW DFT in VASP 6.6.1, in r²SCAN, RPBE and PBEsol, all on that one structure, with a cutoff of 450 eV, real-space projectors, Gaussian smearing of 0.15 eV, a shifted 3×3 mesh, and the Coulomb kernel cut off across the vacuum. The PAW files are Ta_pv and N_GW. Each energy is the difference of two self-consistent total energies, with and without the hole (ΔSCF). The hole is spherical and has no spin, and the rest of the core is frozen. The runs have no spin. The electron goes to the Fermi level. Our own classical correction, for a charge and its mirror image with the calculated dipole, takes out the repulsion of the hole's periodic images. Charges are Bader's, from critic2, and count the hole's own. They're only a rough guide to a shift, since a hole makes its atom's basin swell, and the border between two atoms of one element moves easily. So a species' gain of Bader electrons overstates what the hole draws from the slab, most of all where its atom is bonded to the surface. A bond here is a distance within about 0.4 Å of the sum of two covalent radii.", "scale": "The calculation gives only differences, so each functional is made to match one measured line of each element, which no shift depends on: N 1s at 405.52 eV in NH3 gas (as given by Jana and Herbert, 2023); Ta 4f7/2 at 21.6 eV from the Fermi level in tantalum (as given by the X-Ray Data Booklet).", "known_errors": "Our lab check was on faces of metals, clean and with atoms or small molecules. r²SCAN missed 19 measured shifts of the substrate's own top atoms by 0.07 eV on average, or 20% of their mean size (RPBE by 0.06 eV and PBEsol by 0.06 eV), and by 0.1 at most, and had the right sign in 15 of the 15 of 0.2 eV or more. It missed 34 binding energies by 0.20 eV on average, or 0.05% (RPBE by 0.26 eV and PBEsol by 0.27 eV), and by 0.7 at most. In a change of those from one species or surface to another it missed by 0.29 eV, or 23% of the changes' mean size. That met our own marks. On the molecules by which we chose the PAW files, r²SCAN's shifts differed on average from those of all-electron PySCF, whose whole core relaxes, by 0.04 eV for N (1%; 8 molecules; 0.02 eV in the final-state part alone) and 0.19 eV for Ta (6%; 3 molecules; 0.07 eV in the final-state part alone). In tests on Al, Cu or Ru, a line moved by 0.02 eV on average and 0.07 at most with the holes twice as far apart, at the same coverage (6 holes, in PBEsol); by 0.01 eV on average and 0.02 at most with a finer k-mesh (6 holes, in PBEsol); by 0.04 eV on average and 0.14 at most with a cutoff of 600 eV and exact projectors (6 holes, in r²SCAN). At the top of a tall species the holes' distance moved one by 0.11 eV. No thicker slab of a metal was tested. No shift of a surface species from a free molecule was checked against measurements, and such a one also has the error of the face's vacuum level. The lines are for this coverage, and include the field of the species in the other cells. In three PBEsol tests outside metals, a quarter of the coverage moved a line by 0.14 to 0.37 eV, or 14 to 27% of the species' change to the vacuum level. A line also depends on its structure: bonds 0.02 Å shorter moved one molecule's Hf 4f by 0.22 eV.", "substrate": {"about": "Its own lines are of a hole in a supercell of 64 atoms of the bulk crystal, at the slab's calculated lattice. The scales' crystals have lattices of their own, so even a pure metal's line can differ a little from the one that sets its scale.", "binding_energy_eV": {"Ta 4f7/2": {"r²SCAN": 21.57, "RPBE": 21.57, "PBEsol": 21.57}}, "clean_face's_work_function_eV": {"r²SCAN": 4.89, "RPBE": 4.66, "PBEsol": 4.88}, "work_function_with_the_species_in_r²SCAN_eV": 4.82}, "lines": [{"line": "N 1s", "atom": "N1", "which_is": "N, bonded to 5 Ta of the surface", "atoms_like_it_with_itself": 1, "bond_lengths_ang": {"surface Ta": [2.02, 2.02, 2.22, 2.22, 2.43]}, "height_over_the_clean_face's_outermost_heavy_atom_ang": 0.3, "binding_energy_eV": {"r²SCAN": 397.08, "RPBE": 397.19, "PBEsol": 397.41}, "shifts": [{"from": "free NH3's N bonded to 3 H", "eV": {"r²SCAN": -3.55, "RPBE": -3.67, "PBEsol": -3.23}, "initial-state_part_in_r²SCAN_eV": 1.73, "final-state_part_in_r²SCAN_eV": -5.28}], "in_r²SCAN": {"bader_charge_without_and_with_the_hole_e": [-1.68, -1.39], "species'_gain_of_bader_electrons_with_the_hole": 0.72, "correction_for_the_hole's_images_already_included_eV": 0.0}}, {"line": "Ta 4f7/2", "atom": "Ta2", "which_is": "surface Ta bonded to 14 Ta, and to N of the species", "atoms_like_it_with_itself": 1, "bond_lengths_ang": {"Ta": "2.85 to 3.37", "species N": [2.43]}, "height_over_the_clean_face's_outermost_heavy_atom_ang": -2.2, "binding_energy_eV": {"r²SCAN": 22.02, "RPBE": 21.99, "PBEsol": 21.98}, "shifts": [{"from": "the substrate's own line", "eV": {"r²SCAN": 0.46, "RPBE": 0.42, "PBEsol": 0.42}, "initial-state_part_in_r²SCAN_eV": 0.46, "final-state_part_in_r²SCAN_eV": 0.0}], "in_r²SCAN": {"bader_charge_without_and_with_the_hole_e": [0.32, -0.56], "correction_for_the_hole's_images_already_included_eV": 0.0}}, {"line": "Ta 4f7/2", "atom": "Ta3", "which_is": "surface Ta bonded to 10 Ta, and to N of the species", "atoms_like_it_with_itself": 2, "bond_lengths_ang": {"Ta": "2.77 to 3.35", "species N": [2.22]}, "height_over_the_clean_face's_outermost_heavy_atom_ang": 0.0, "binding_energy_eV": {"r²SCAN": 22.3, "RPBE": 22.25, "PBEsol": 22.26}, "shifts": [{"from": "the substrate's own line", "eV": {"r²SCAN": 0.74, "RPBE": 0.69, "PBEsol": 0.69}, "initial-state_part_in_r²SCAN_eV": 0.88, "final-state_part_in_r²SCAN_eV": -0.14}], "in_r²SCAN": {"bader_charge_without_and_with_the_hole_e": [0.28, -0.4], "correction_for_the_hole's_images_already_included_eV": 0.0}}, {"line": "Ta 4f7/2", "atom": "Ta4", "which_is": "surface Ta bonded to 9 Ta, and to N of the species", "atoms_like_it_with_itself": 2, "bond_lengths_ang": {"Ta": "2.73 to 3.29", "species N": [2.02]}, "height_over_the_clean_face's_outermost_heavy_atom_ang": 0.1, "binding_energy_eV": {"r²SCAN": 22.08, "RPBE": 22.02, "PBEsol": 22.02}, "shifts": [{"from": "the substrate's own line", "eV": {"r²SCAN": 0.52, "RPBE": 0.46, "PBEsol": 0.45}, "initial-state_part_in_r²SCAN_eV": 0.58, "final-state_part_in_r²SCAN_eV": -0.06}], "in_r²SCAN": {"bader_charge_without_and_with_the_hole_e": [0.34, -0.32], "correction_for_the_hole's_images_already_included_eV": 0.0}}], "agreement_of_the_functionals": {"shifts_whose_sign_they_agree_on": 4, "shifts_whose_sign_they_disagree_on": 0, "their_mean_span": "0.15 eV, or 11% of the shifts' mean size"}, "clean_face's_top_atoms'_binding_energies_in_r²SCAN_eV": ["Ta bonded to 10 Ta, 0.0 Å deep: 21.91", "Ta bonded to 14 Ta, 2.2 Å deep: 21.58"], "structure": {"about": "In Å, with z along the outward normal. The atoms with lines are numbered, and the rest of the species and the slab's nearest atoms follow.", "cell_ang": [[11.41, 0.0, 0.0], [-3.803, 10.757, 0.0], [0.0, 0.0, 18.0]], "atoms": ["N1 0.00 0.00 0.00", "Ta2 0.00 0.00 -2.43", "Ta3 -1.80 1.27 -0.29", "Ta4 -1.16 -1.64 -0.18", "Ta 1.16 1.64 -0.17", "Ta 1.80 -1.27 -0.29", "Ta -1.94 -2.75 -2.55", "Ta -3.90 -1.34 -0.25", "Ta 0.04 -4.12 -0.25", "Ta -0.92 2.70 -2.49", "Ta -2.85 -0.03 -2.49", "Ta 0.92 -2.70 -2.49", "Ta 2.85 0.03 -2.49", "Ta -0.95 -1.34 -4.82", "Ta 0.95 1.34 -4.82", "Ta -4.74 1.37 -0.25", "Ta -2.87 4.01 -0.25", "Ta -2.89 -4.08 -0.26", "Ta -3.78 2.67 -2.50", "Ta -1.90 1.34 -4.82", "Ta 1.90 -1.34 -4.82", "Ta -0.04 4.12 -0.25", "Ta 1.94 2.75 -2.55"]}, "run_times": ["the ground state of a slab in VASP, in PBEsol and then RPBE and then r²SCAN (65 atoms): 1,374 s on 16 vCPUs (AMD EPYC).", "a core hole of a slab in VASP, in PBEsol and then RPBE and then r²SCAN, 4 runs (65 atoms): 1,668 to 3,418 s each on 16 vCPUs (AMD EPYC, Intel Xeon)."]}